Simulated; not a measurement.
{"formula": "La4O4Se3", "space_group": "Amm2", "property": "surface energy and band edges", "of": {"face": "(1 0 1)", "terminations": ["Se, with O at 0.16 Å beneath it as cut", "Se, with O at 0.70 Å beneath it as cut"]}, "method": {"name": "r²SCAN on a slab", "program": "dft"}, "notes": ["The slab's two sides differ, so its energy and stress are their means, and any pair of numbers is in the order of the terminations.", "The slab is bare and stoichiometric. A learned potential (PET-OMat) chose its cut.", "The remaining notes are on the crystal's structure and ground state.", "The gap in r²SCAN is typically 20 to 30% too narrow, by our tests."], "caution": "Some of these results are doubtful; see the notes after them.", "structure": {"cell": {"a": 8.57, "b": 4.107, "c": 13.242}, "sites": [["La", "2a", 0, 0, 0], ["La", "2b", 0.5, 0, 0.0174], ["La", "4c", 0.2368, 0, 0.6844], ["O", "2a", 0, 0, 0.5864], ["O", "2b", 0.5, 0, 0.6148], ["O", "4c", 0.2439, 0, 0.0892], ["Se", "2a", 0, 0, 0.3105], ["Se", "4c", 0.3549, 0, 0.3568]], "relaxed_in": "r²SCAN", "starting_structure": "a measured one from the Crystallography Open Database", "slab": {"atoms": 55, "thickness_A": 18.0, "surface_cell": {"a": 4.11, "b": 15.77, "gamma": 90.0}}}, "values": {"mean_surface_energy_J_per_m2": null, "ionisation_energy_eV": null, "electron_affinity_eV": null}, "ground_state": {"method": "r²SCAN", "program": "dft", "energy_above_hull_meV_per_atom": 0, "magnetic_order": "none"}, "notes_on_the_results": {"notes": ["As cut, the slab has an electric field inside, from a polar cut or from charge that passes between its sides, and it wasn't relaxed. Another termination of this face needn't have one. Such a field tilts a slab's levels, and makes its energy depend on its thickness. So its figures are unreliable, and none is given as a value.", "The cut breaks 6.2 La–O (2.39 to 2.44 Å), 6.2 La–Se (3.21 to 3.34 Å) and 3.1 Se–Se (2.49 to 3.10 Å) bonds per nm², for the two new faces together."], "on_the_method": {"known_error": "None applies, since it gives no value."}}, "run_times": {"this_property": ["The learned potential PET-OMat, first guess at the structure, which DFT may not use (11 atoms): 9 s on 4 vCPUs (Intel Xeon).", "The learned potential PET-OMat, screening and relaxations of candidate slabs, 4 runs (at most 128 atoms): from 69 s (1 face) to 2.8 min (13 faces) on 16 vCPUs, summing to 6.6 min.", "r²SCAN single point, 19 runs: from 27 s (33 atoms, 15 k-points, cell with vacuum) to 17 min (110 atoms, 28 k-points, cell with vacuum) on 16 vCPUs (AMD EPYC), summing to 47 min.", "r²SCAN single point, 10 runs: from 14 s (11 atoms, 45 k-points) to 60 s (55 atoms, 2 k-points, cell with vacuum) on 4 vCPUs (AMD EPYC), summing to 5.5 min.", "r²SCAN relaxation in a fixed cell, 4 runs (cell with vacuum): from 50 s (44 atoms, 8 k-points, 6 steps) to 2.2 min (66 atoms, 8 k-points, 9 steps) on 16 vCPUs (AMD EPYC), summing to 6.1 min.", "r²SCAN single point with band energies, 2 runs (cell with vacuum): 3.3 min (66 atoms, 10 k-points, bands at 21 k-points) and 4.1 min (88 atoms, 6 k-points, bands at 14 k-points) on 16 vCPUs (AMD EPYC).", "r²SCAN single point with band energies, 2 runs (11 atoms, bands at 1 k-point): 13 s (48 k-points) and 13 s (45 k-points) on 4 vCPUs (AMD EPYC).", "HSE06 single point with band energies (11 atoms, 48 k-points, bands at 2 k-points): 33 s on 16 vCPUs (AMD EPYC).", "HSE06 single point, 2 runs (cell with vacuum): 22 min (44 atoms, 3 k-points) and 27 min (55 atoms, 2 k-points) on 16 vCPUs (AMD EPYC).", "Together these used 31 vCPU-hours.", "These runs were for 7 cuts of its faces together."]}}